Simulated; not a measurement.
{"formula": "Ba2In2Se5", "space_group": "Pbca", "property": "the band gap in LAK, TASK, mTASK or HLE17, semilocal stand-ins for a hybrid", "method": {"name": "a meta-GGA made for gaps, starting from the crystal as relaxed in r²SCAN+rVV10", "program": "VASP 6.6.1", "settings": {"functional": "LAK"}, "run_in": "LAK", "in_general": "Each meta-GGA is self-consistent on the ground state's structure and magnetic order, without spin–orbit coupling. Against measured gaps, our mean signed errors for s–p semiconductors and for insulators over 4.5 eV were: TASK +0.1 and −0.5 eV, mTASK +0.4 and +0.5, LAK −0.2 and −2.4, HLE17 −0.3 and −1.7, and r²SCAN −0.6 and −2.5. All were low for oxides with empty d shells, and TASK averaged −0.7 in oxides and fluorides. VASP gives the levels, and our own scripts find the band edges. Any check in GPAW calls Libxc through a wrapper of our own for LAK and HLE17, and makes some of its PAW files afresh."}, "structure": {"cell": {"a": 12.254, "b": 13.684, "c": 13.19}, "sites": [["Ba", "8c", 0.0053, 0.1916, 0.0306], ["Ba", "8c", 0.2495, 0.6902, 0.7452], ["In", "8c", 0.0604, 0.5512, 0.1942], ["In", "8c", 0.2285, 0.0272, 0.465], ["Se", "8c", 0.002, 0.7268, 0.2162], ["Se", "8c", 0.0676, 0.5743, 0.8935], ["Se", "8c", 0.0888, 0.0262, 0.8758], ["Se", "8c", 0.2326, 0.0434, 0.146], ["Se", "8c", 0.2419, 0.212, 0.4879]], "relaxed_in": "r²SCAN+rVV10", "starting_structure": "a measured one from the Crystallography Open Database"}, "values": {"band_gap_in_LAK_in_eV": 2.29, "excess_of_the_least_direct_gap_over_the_band_gap_in_LAK_in_eV": 0}, "notes_on_the_results": {"notes": ["Band gap in LAK, by VASP, on the structure that r²SCAN+rVV10 gave: 2.29 eV, direct, at Γ.", "Band gap in r²SCAN+rVV10 itself, by our DFT code in the ground state: 1.91 eV, direct, at Γ."]}, "run_times": {"this_calculation": ["VASP, LAK ground state and band-edge search (72 atoms, 4 k-points): 8.5 h on 60 vCPUs (Intel Xeon)."]}}